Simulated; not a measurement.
{"material": "amorphous SiO₂/largely crystalline HfO₂ with an oxide layer of 75% Y and 25% Gd", "family": "dipole layers between amorphous silica and largely crystalline hafnia", "design": {"dopant": "Y", "codopant": "Gd", "share": 25}, "added_cations_1e14_per_cm2": {"Gd": 1.81, "Y": 5.44}, "method": "Learned potentials made this structure. NEP89 quenched the two films, and PET-MAD relaxed them, and then, with every mass set to 25 u, melted the middle of the stack at 5000 K, held it at 3200 K for 4.5 ps, cooled it to 1400 K in 9 ps and then to 100 K, and relaxed it. r²SCAN in VASP at 420 eV (PAW, Γ point, dipole correction) then relaxed it for up to 12 steps, towards 0.12 eV/Å. Atoms tagged 0 stayed where the potentials put them, and those tagged 2 moved as one body. A threshold shift is the vacuum step of a blank, which is the same stack with a layer of HfO₂, less this stack's. The learned potential is poor for open 4f shells, so it melted Y in place of Gd, and only the DFT relaxation tells the two apart. There Gd is trivalent, with its 4f electrons held in the core, so their levels are left out of the gap. Our DFT code has no PAW file of Eu, Gd or Yb with 4f in the core, so VASP calculated these cells. The undoped ones are our DFT code's.", "check_against_measurements": "This method missed its check: for six elements, differences between mean shifts were 0.32 V off, where 0.25 was allowed and predicting no change gives 0.44. That supports a large change's direction, and not its size. The other quantities are unchecked. Measured with Gd alone, in other stacks: about −0.35 V from a cap of unknown dose, though +0.11 V without the gate's silicon overlayer (Caraveo-Frescas et al., Applied Physics Letters, 2012). Measured with Y alone, in other stacks: −0.14 V for 0.1 nm of its oxide, and −0.22 V for 0.7 nm (Zheng et al., IEEE Transactions on Electron Devices, 2022).", "limits": "There is no silicon channel, gate metal or fixed charge, and the layer was put at the interface by hand. The potentials have no explicit long-range electrostatics. PET-MAD's energies favour large dipoles more than r²SCAN's do, so it probably exaggerates differences between layers. The slab's free faces can set its gap. The melt's height is fixed by an assumed volume for each oxide, which the added thickness mostly repeats.", "note": "This is one small glass. Its step scatters from glass to glass by 0.6 to 1.2 V, depending on the layer, so only the mean of many is a prediction. A state's shares are of its weight inside VASP's PAW spheres, and another division would give other shares.", "zero_of_the_shifts": "The blank only adds HfO₂ to HfO₂, which should shift nothing, yet its vacuum step lies 0.26 ± 0.05 V from that of the stack with no layer, for an unknown cause. So the zero of these shifts is unsure by about that much, and those from the blank were mostly more negative than the measured ones.", "threshold_shift_of_all_cells_V": {"mean": -0.417, "standard_error": 0.066, "cells": 128, "mean_from_the_stack_with_no_layer": -0.152}, "r2SCAN": {"vacuum_step_hafnia_less_silica_eV": -1.547, "slab_gap_eV": 3.917, "highest_filled_state_shares": {"O": 0.88, "Si": 0.0, "Hf": 0.0, "Y": 0.09, "Gd": 0.02}, "lowest_empty_state_shares": {"O": 0.14, "Si": 0.0, "Hf": 0.86, "Y": 0.0, "Gd": 0.0}, "threshold_shift_V": 0.158, "largest_force_left_eV_per_angstrom": 0.904, "dopants": {"Gd": {"effective_coordination_number": 5.56, "oxygen_bond_angstrom": 2.366, "share_of_its_oxygens_on_Si": 0.67, "share_of_its_oxygens_on_Hf": 0.08}, "Y": {"effective_coordination_number": 5.97, "oxygen_bond_angstrom": 2.297, "share_of_its_oxygens_on_Si": 0.34, "share_of_its_oxygens_on_Hf": 0.62}}, "Si_O_Si_bridges": 43, "oxygens_on_one_Si": 11, "O_O_bonds": 0}, "structure_from_the_learned_potentials": {"cell_angstrom": [10.5, 10.5, 29.0], "elements": "O O O Si O O Si Si O O O O O O Si O O Si Si O O O Si O O Si Si Si Si O O O Si Si O O O O O O O O O Si O Si O O O O O O Si Si Si O Si O Si O Si O O Si O Si Si O O O O O O O Hf O O O Hf O O O Hf O O O O Hf Hf Hf O Hf Hf Hf O Hf Hf O Hf O Hf Hf O O O Hf Hf O O O O O Hf O O O Hf O O O Hf Hf O Hf O Hf Hf O O O O O O O O O Hf O O O O O O O O O Y Gd O O Y O O O Y O Y Gd O O Y O O Y", "tags": "00101011101100111000011000001111010101111000110011001100011111110000110021212221121112122211212111211121221221111212221222212111111222112222121211111111111111111111", "positions_angstrom": [[1.993, 1.491, 8.764], [4.124, 2.274, 7.367], [0.81, 10.205, 11.508], [9.264, 4.665, 5.842], [8.881, 9.639, 10.446], [5.684, 2.677, 5.335], [4.626, 9.551, 9.361], [2.736, 3.375, 11.32], [9.201, 0.713, 12.604], [8.797, 4.752, 7.397], [7.448, 6.626, 10.441], [0.684, 5.776, 9.635], [2.145, 7.383, 7.827], [10.11, 0.345, 8.519], [5.735, 4.257, 10.381], [9.587, 8.599, 12.855], [3.323, 3.483, 9.729], [0.971, 0.713, 7.756], [4.201, 2.12, 5.761], [4.209, 0.537, 5.399], [8.827, 8.846, 5.852], [7.78, 1.328, 9.817], [8.625, 0.066, 9.133], [0.707, 1.694, 6.474], [6.186, 9.282, 5.832], [2.077, 8.446, 6.594], [9.853, 7.606, 6.162], [4.667, 9.713, 6.22], [6.413, 1.292, 10.702], [5.514, 7.536, 12.189], [6.896, 4.444, 11.578], [6.404, 4.353, 8.892], [0.854, 7.152, 8.792], [8.151, 5.198, 10.877], [7.365, 2.613, 7.466], [3.628, 4.375, 12.261], [4.688, 10.034, 7.808], [3.118, 9.625, 9.922], [9.478, 5.44, 11.764], [0.998, 8.214, 10.006], [5.517, 2.647, 10.667], [10.065, 7.369, 7.788], [2.804, 2.816, 5.188], [7.881, 3.848, 8.384], [5.5, 0.081, 10.235], [7.878, 1.126, 13.433], [1.689, 9.894, 7.199], [1.978, 3.761, 7.465], [1.16, 3.812, 11.236], [4.943, 5.681, 10.418], [3.549, 8.567, 5.919], [7.71, 10.076, 7.855], [1.944, 9.158, 10.95], [0.554, 5.307, 11.206], [2.926, 2.761, 8.334], [8.186, 3.61, 5.169], [1.425, 3.113, 6.08], [5.348, 8.111, 9.565], [9.744, 9.843, 11.859], [7.045, 6.66, 17.856], [5.844, 7.036, 10.686], [7.748, 2.539, 14.147], [7.512, 10.387, 14.462], [7.197, 6.452, 16.181], [9.304, 6.249, 5.426], [7.235, 2.443, 5.844], [7.643, 9.903, 6.245], [7.726, 0.898, 5.553], [8.717, 4.113, 9.762], [1.221, 6.19, 12.363], [0.268, 4.088, 5.509], [0.856, 7.983, 5.611], [8.349, 4.83, 23.778], [9.521, 8.248, 20.096], [1.804, 3.077, 23.402], [3.492, 3.311, 14.951], [8.346, 1.33, 23.774], [0.333, 10.078, 22.017], [9.719, 8.327, 22.303], [4.291, 1.4, 20.156], [6.924, 1.308, 19.932], [0.331, 3.079, 22.015], [1.856, 3.005, 15.897], [6.628, 1.044, 12.316], [9.481, 4.814, 20.217], [3.056, 10.085, 21.819], [3.894, 8.328, 20.04], [1.805, 10.078, 23.404], [1.805, 6.576, 23.398], [7.056, 6.577, 23.406], [9.514, 6.39, 18.21], [2.946, 3.117, 19.647], [4.471, 8.33, 22.3], [2.953, 10.237, 19.656], [3.099, 8.33, 23.77], [8.063, 10.08, 19.753], [8.111, 6.603, 19.682], [6.915, 8.368, 19.772], [7.052, 3.077, 23.403], [9.331, 9.92, 18.219], [8.208, 3.044, 19.64], [0.031, 8.192, 18.103], [0.656, 1.328, 23.83], [1.5, 6.727, 18.448], [3.099, 4.827, 23.769], [9.719, 1.328, 22.303], [8.346, 9.949, 16.296], [5.908, 8.331, 23.831], [5.581, 3.076, 22.012], [9.819, 8.531, 16.216], [9.43, 1.332, 20.108], [1.595, 7.512, 14.646], [5.584, 1.388, 18.47], [3.058, 6.579, 21.814], [9.126, 1.222, 16.334], [5.584, 6.579, 22.016], [4.466, 1.327, 22.303], [0.658, 4.83, 23.828], [9.6, 3.302, 18.142], [8.307, 10.078, 21.819], [7.054, 10.078, 23.403], [9.717, 4.828, 22.303], [8.349, 8.328, 23.776], [5.644, 4.747, 18.144], [0.658, 8.325, 23.829], [3.082, 6.428, 19.683], [0.354, 4.899, 18.673], [1.561, 1.09, 16.144], [1.454, 9.548, 18.542], [1.753, 4.77, 20.097], [6.996, 4.823, 19.677], [8.306, 6.578, 21.82], [0.334, 6.577, 22.009], [5.907, 4.828, 23.827], [4.096, 8.071, 14.664], [1.772, 3.553, 17.868], [4.47, 4.828, 22.298], [5.905, 1.327, 23.829], [3.052, 3.073, 21.816], [3.098, 1.329, 23.778], [4.298, 4.784, 20.13], [8.303, 3.081, 21.819], [1.809, 1.45, 19.612], [5.585, 10.079, 22.01], [6.78, 8.009, 15.777], [2.96, 1.926, 11.967], [8.628, 3.432, 15.921], [4.508, 2.31, 13.369], [6.846, 10.276, 17.742], [4.382, 6.395, 18.134], [2.514, 9.535, 14.454], [4.341, 0.216, 14.035], [6.95, 2.929, 17.895], [2.672, 8.599, 12.285], [10.203, 6.924, 14.066], [8.533, 5.918, 15.455], [5.463, 8.369, 18.07], [3.211, 6.601, 13.201], [6.202, 5.127, 16.19], [4.274, 10.303, 18.134], [5.74, 9.041, 13.817], [0.191, 3.92, 15.4], [4.404, 3.068, 18.143], [0.254, 1.156, 18.027]]}, "structure_after_r2SCAN": {"cell_angstrom": [10.5, 10.5, 29.0], "elements": "O O O Si O O Si Si O O O O O O Si O O Si Si O O O Si O O Si Si Si Si O O O Si Si O O O O O O O O O Si O Si O O O O O O Si Si Si O Si O Si O Si O O Si O Si Si O O O O O O O Hf O O O Hf O O O Hf O O O O Hf Hf Hf O Hf Hf Hf O Hf Hf O Hf O Hf Hf O O O Hf Hf O O O O O Hf O O O Hf O O O Hf Hf O Hf O Hf Hf O O O O O O O O O Hf O O O O O O O O O Y Gd O O Y O O O Y O Y Gd O O Y O O Y", "tags": "00101011101100111000011000001111010101111000110011001100011111110000110021212221121112122211212111211121221221111212221222212111111222112222121211111111111111111111", "positions_angstrom": [[1.993, 1.491, 8.764], [4.124, 2.274, 7.367], [1.034, 10.286, 11.272], [9.264, 4.665, 5.842], [8.957, 9.629, 10.398], [5.684, 2.677, 5.335], [4.734, 9.589, 9.326], [3.005, 3.347, 11.313], [9.461, 0.879, 12.302], [8.797, 4.752, 7.397], [7.709, 6.697, 10.299], [0.805, 5.723, 9.546], [2.145, 7.383, 7.827], [10.11, 0.345, 8.519], [5.691, 4.403, 10.569], [9.933, 8.759, 12.758], [3.484, 3.314, 9.728], [0.971, 0.713, 7.756], [4.201, 2.12, 5.761], [4.209, 0.537, 5.399], [8.827, 8.846, 5.852], [7.835, 1.352, 9.7], [8.646, 0.053, 9.095], [0.707, 1.694, 6.474], [6.186, 9.282, 5.832], [2.077, 8.446, 6.594], [9.853, 7.606, 6.162], [4.667, 9.713, 6.22], [6.468, 1.324, 10.549], [5.711, 7.536, 12.052], [7.004, 4.713, 11.636], [6.439, 4.251, 9.037], [0.854, 7.152, 8.792], [8.311, 5.244, 10.82], [7.365, 2.613, 7.466], [4.238, 4.4, 11.802], [4.688, 10.034, 7.808], [3.262, 9.393, 9.889], [9.726, 5.473, 11.655], [1.046, 8.144, 10.06], [5.791, 2.712, 10.927], [10.065, 7.369, 7.788], [2.804, 2.816, 5.188], [7.881, 3.848, 8.384], [5.326, 0.382, 10.038], [8.046, 1.064, 13.033], [1.689, 9.894, 7.199], [1.978, 3.761, 7.465], [1.436, 3.813, 11.232], [5.126, 5.915, 10.153], [3.549, 8.567, 5.919], [7.71, 10.076, 7.855], [2.09, 9.081, 10.94], [0.806, 5.301, 11.112], [2.926, 2.761, 8.334], [8.186, 3.61, 5.169], [1.425, 3.113, 6.08], [5.745, 8.367, 9.545], [9.99, 9.935, 11.673], [7.483, 6.308, 16.933], [6.112, 7.128, 10.527], [7.63, 2.469, 13.679], [7.773, 10.319, 14.028], [7.635, 6.192, 15.268], [9.304, 6.249, 5.426], [7.235, 2.443, 5.844], [7.643, 9.903, 6.245], [7.726, 0.898, 5.553], [8.797, 4.085, 9.75], [1.621, 6.133, 12.226], [0.268, 4.088, 5.509], [0.856, 7.983, 5.611], [8.931, 4.586, 22.768], [10.118, 8.008, 19.137], [2.386, 2.834, 22.392], [3.878, 3.994, 14.424], [8.928, 1.087, 22.763], [0.915, 9.835, 21.006], [10.301, 8.084, 21.293], [4.874, 1.134, 19.164], [7.484, 1.09, 18.952], [0.913, 2.836, 21.004], [2.25, 3.0, 14.876], [6.798, 0.669, 12.014], [10.071, 4.584, 19.235], [3.638, 9.842, 20.808], [4.421, 8.093, 19.021], [2.387, 9.835, 22.394], [2.387, 6.333, 22.388], [7.638, 6.334, 22.396], [10.041, 6.181, 17.241], [3.492, 2.861, 18.65], [5.053, 8.086, 21.29], [3.544, 9.989, 18.648], [3.681, 8.087, 22.76], [8.567, 9.83, 18.781], [8.63, 6.376, 18.698], [7.515, 8.122, 18.729], [7.634, 2.834, 22.392], [9.963, 9.788, 17.363], [8.734, 2.82, 18.707], [0.616, 7.985, 17.264], [1.238, 1.086, 22.82], [2.014, 6.525, 17.602], [3.682, 4.584, 22.758], [10.301, 1.085, 21.292], [8.973, 9.796, 15.513], [6.49, 8.088, 22.82], [6.163, 2.834, 21.002], [10.272, 8.278, 15.473], [9.995, 1.151, 19.158], [2.098, 7.397, 14.631], [6.136, 1.147, 17.488], [3.64, 6.336, 20.804], [9.716, 1.081, 15.404], [6.166, 6.336, 21.006], [5.048, 1.084, 21.292], [1.24, 4.587, 22.818], [10.088, 3.1, 17.219], [8.889, 9.835, 20.809], [7.636, 9.835, 22.392], [10.299, 4.585, 21.293], [8.932, 8.085, 22.766], [6.159, 4.514, 17.232], [1.24, 8.082, 22.819], [3.64, 6.186, 18.701], [0.892, 4.687, 17.683], [2.072, 1.046, 15.262], [2.114, 9.373, 17.384], [2.34, 4.508, 19.067], [7.552, 4.577, 18.752], [8.888, 6.335, 20.81], [0.916, 6.334, 20.998], [6.489, 4.585, 22.817], [4.683, 8.202, 14.785], [2.219, 3.202, 16.923], [5.052, 4.584, 21.288], [6.487, 1.084, 22.819], [3.634, 2.83, 20.805], [3.68, 1.086, 22.768], [4.877, 4.526, 19.132], [8.885, 2.838, 20.808], [2.388, 1.182, 18.72], [6.168, 9.836, 21.0], [7.312, 7.762, 14.919], [3.133, 2.136, 12.368], [9.061, 3.347, 15.165], [5.192, 2.524, 13.312], [7.42, 10.044, 16.846], [4.872, 6.115, 17.135], [2.99, 9.602, 14.481], [4.768, 0.412, 13.949], [7.48, 2.733, 16.941], [2.834, 8.636, 12.319], [10.657, 6.926, 13.736], [9.0, 5.659, 14.634], [5.849, 8.12, 16.781], [3.598, 6.573, 13.272], [6.637, 4.873, 15.207], [4.818, 10.12, 17.118], [6.03, 9.173, 13.42], [0.625, 4.011, 14.708], [4.942, 2.809, 17.17], [0.82, 1.077, 17.149]]}, "run_times": ["melt and quench of 2 cells with the learned potential PET-MAD, 64 runs (164 atoms): 2,762 to 4,802 s each on 4 vCPUs (AMD EPYC, Intel Xeon).", "r²SCAN relaxation in VASP, 128 runs (164 atoms): 996 to 7,577 s each on 16 vCPUs (AMD EPYC, Intel Xeon).", "HSE06 single point in VASP, 4 runs (164 atoms): 1,537 to 2,194 s each on 16 vCPUs (AMD EPYC, Intel Xeon)."]}